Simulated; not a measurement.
{"formula": "CaLa2SnO6", "space_group": "R-3", "property": "lattice thermal conductivity", "of": {"temperature_K": 600}, "method": {"name": "the phonons' Boltzmann equation with three-phonon, four-phonon and isotope scattering, and wave-like tunnelling between branches, on forces from r²SCAN", "program": "The DFT code, phono3py 4.13 and FourPhonon 1.3, with our own scripts for the force constants", "known_error": "In our tests near 300 K, some in PBEsol, crystals that were too anharmonic for this method or had imaginary modes came out at 0.3 to 4 times the measured value."}, "notes": ["The crystal is taken as perfectly ordered, and any mixing of its elements on one kind of site, as in a solid solution, would usually lower the conductivity, and greatly if their masses differ widely.", "Wavevectors q are in the reciprocal axes of the conventional cell.", "The values leave out spin–orbit coupling.", "The remaining notes are on the crystal's structure and ground state.", "The gap in r²SCAN is typically 20 to 30% too narrow, by our tests."], "caution": "Some of these results are doubtful; see the notes after them.", "values": {"conductivity_W_per_m_K": null}, "structure": {"cell": {"a": 5.954, "c": 14.149}, "sites": [["Ca", "3a", 0, 0, 0], ["La", "6c", 0, 0, 0.2634], ["Sn", "3b", 0, 0, 0.5], ["O", "18f", 0.0324, 0.4108, 0.2522]], "relaxed_in": "r²SCAN", "starting_structure": "a calculated one from the Materials Project"}, "ground_state": {"method": "r²SCAN", "program": "dft", "energy_above_hull_meV_per_atom": 32, "magnetic_order": "none"}, "notes_on_the_results": {"notes": ["The conductivity isn't settled, since at 600 K the calculated widths of its phonons are on average 23.0% of their frequencies, counting none as over 100%, and we trust this perturbation theory only up to 8%. Without four-phonon scattering, whose calculated rates are unsure once they are so high, the mean width would be 15.0%. The fitted force constants give no imaginary phonon.", "The solution itself came to 1.09 W/(m K), as a mean over directions. That and the figures below may be far off, and count as no values. In our tests, crystals that were too anharmonic mostly came out at 0.4 to 0.9 times their measured conductivities, but CuI at 4 times. The force constants were fitted to the forces in 142 randomly displaced supercells, with Born charges found by perturbation theory with r²SCAN.", "By direction, the solution came to 1.17 W/(m K) in the plane of a and b, and 0.91 along c.", "The heat capacity is 2.71 MJ/(m³ K). In displacements as large as classical thermal motion's, the cubic forces are 22% of the harmonic ones. The strongest bonds set that figure, which says little of a loosely held atom. Over all the modes, most of which carry little heat, the phonons' widths are on average 23.0% of their frequencies, and would be 15.0% without four-phonon scattering. Four-phonon collisions make 33% of the scattering of those that carry the heat.", "Half of the heat is carried by phonons below 88 cm⁻¹, and nine tenths below 466, in a spectrum that reaches 658. Half is carried by free paths of over 0.50 nm, in modes that hold 3.6% of the heat capacity. Half is carried by phonons that are faster than 2.2 km/s, and half by those that live longer than 0.26 ps. These medians follow whichever modes still carry the heat, so more scattering can raise them.", "By frequency, in steps of 100 cm⁻¹ from zero, the shares of the heat are 53, 12, 13, 7, 7 and 6%, with 1% above 600. By branch, counted from the lowest at each wavevector, the first 6 carry 8, 29, 12, 2, 2 and 3%, and the other 24 together 44%.", "These are the 8 modes with the largest shares of the heat on this mesh of 1,215 wavevectors, each with its number of equivalent wavevectors, its frequency, speed and lifetime, and their joint share: branch 2 at q = (1/9, 0, 0), ×6, 25 cm⁻¹, 3.4 km/s, 9.1 ps, 8.0%; branch 3 at q = (0, 0, 1/5), ×2, 25 cm⁻¹, 5.0 km/s, 7.0 ps, 2.8%; branch 2 at q = (1/9, 0, 1/5), ×6, 28 cm⁻¹, 3.2 km/s, 4.2 ps, 2.6%; branch 3 at q = (1/9, 0, 0), ×6, 42 cm⁻¹, 5.3 km/s, 1.0 ps, 2.2%; branch 2 at q = (0, 1/9, 1/5), ×6, 27 cm⁻¹, 3.0 km/s, 3.8 ps, 2.1%; branch 2 at q = (1/9, 0, 2/5), ×6, 40 cm⁻¹, 3.1 km/s, 4.2 ps, 2.0%; branch 3 at q = (1/9, 0, 1/5), ×6, 45 cm⁻¹, 4.9 km/s, 0.89 ps, 1.3%; branch 2 at q = (2/9, −1/9, 1/5), ×6, 44 cm⁻¹, 3.1 km/s, 2.8 ps, 1.2%. The modes nearest Γ also stand for the longer waves that the mesh misses, so their shares, and those of the lowest frequencies, depend on the mesh. The four-phonon rates are sampled at random, so the lifetime and share of a mode that is scattered mostly that way can be far off.", "It would be 21% higher without four-phonon scattering, the same with one isotope of each element, and the same by relaxation times, which treat every collision as resisting the flow. Tunnelling between modes gives 65% of it, or 0.71 W/(m K), which is left out of the shares of the heat above. Our own correction for the longest sound waves, which phono3py's mesh samples poorly, gives 3% of the conductivity. In grains of 100 nm, whose walls scatter every phonon, it is 1.07 W/(m K), or 98% as much. That includes 0.71 W/(m K) of tunnelling, which was calculated again with the walls' scattering added to the modes' widths. Of the heat in those grains, tunnelling aside, half is carried below 100 cm⁻¹ and nine tenths below 473, and the lowest three branches carry 45%. With tunnelling, the conductivity within such a grain is 1.15 W/(m K) along a, 1.15 along b and 0.89 along c. Tunnelling isn't calculated again for the mean values without four-phonon scattering and with one isotope of each element, but is held at 0.71 W/(m K).", "By the fitted force constants, the lowest optical mode at Γ is 90 cm⁻¹, moving the atoms mostly along c, with 97% of its kinetic energy on La; and the lowest mode of the waves that double the cell, at q = (0, 0, 3/2), is 45 cm⁻¹, moving the atoms mostly perpendicular to c, with 53% of its kinetic energy on La and 41% on O. A mode can be low because its atoms are heavy, so these shares needn't show which atom is held most loosely.", "At 600 K its phonons are strongly damped. Heat then also shifts their frequencies, which is left out, and can change the value by a third or more.", "A separate calculation of its harmonic spectrum, by frozen waves, found no imaginary mode at its own wavevectors.", "The remaining notes are on the crystal's structure and ground state.", "The crystal lies 32 meV per atom above another structure of this formula, one from our own calculations in space group P2_1/c."]}, "run_times": {"this_property": ["Drawing of randomly displaced supercells: 2 s on 4 vCPUs (AMD EPYC).", "r²SCAN single point, 114 runs: from 10 s (30 atoms, 6 k-points) to 27 s (40 atoms, 12 k-points) on 4 vCPUs (AMD EPYC), summing to 33 min.", "r²SCAN single point, 32 runs (50 atoms): from 5 s (2×2×2 k-mesh) to 15 s (9 k-points) on 16 vCPUs (AMD EPYC), summing to 5.5 min.", "r²SCAN DFPT permittivity and Born charges with their ground state (10 atoms, 4×4×4 k-mesh, further k-points of its own for the field's response): 11 s on 16 vCPUs (AMD EPYC).", "phono3py and FourPhonon, phonon Boltzmann transport with three-phonon scattering and randomly sampled four-phonon processes, after a fit of force constants to given forces (10 atoms, 1,215 three-phonon q-points): 9.0 min on 16 vCPUs (AMD EPYC).", "Together these used 6.1 vCPU-hours."]}}